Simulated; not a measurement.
{"formula": "Mg3Pd7As4", "space_group": "C2/m", "property": "Bader charges", "method": {"name": "r²SCAN, with Bader's analysis of the density", "program": "our DFT code", "known_error": "In our tests on over 100 crystals, our DFT code's and VASP's mean charges of an element differed by 0.01 e in the median, and by about 0.3 e at most, in perchlorates, where our DFT code's match a calculation with all the electrons."}, "notes": ["Sites are numbered by element in the order of the structure's list, and are given only where an element's atoms differ by 0.05 e or more.", "A Bader charge is not an oxidation state: in a salt it's usually smaller, and in an alloy it also counts how the atoms share the space.", "Our own script averages the atoms' charges, and gives any maximum of the density on a bond between two like atoms of a non-metal or metalloid to those atoms.", "Electrons between the atoms, as in an electride, count as an atom's unless the density has a maximum there."], "values": {"mean_charges_e": {"Mg": 1.62, "Pd": -0.55, "As": -0.24}, "charges_of_unlike_sites_e": {"Pd1": -0.7, "Pd2": -0.57, "Pd3": -0.49, "Pd4": -0.53, "As1": -0.36, "As2": -0.13}, "mean_basin_volumes_Å3": {"Mg": 6.0, "Pd": 19.7, "As": 19.2}}, "structure": {"cell": {"a": 14.281, "b": 4.2, "c": 8.513, "beta": 114.3}, "sites": [["Mg", "2a", 0, 0, 0], ["Mg", "4i", 0.3616, 0, 0.3771], ["Pd", "2c", 0, 0, 0.5], ["Pd", "4i", 0.1424, 0, 0.8538], ["Pd", "4i", 0.2693, 0, 0.6405], ["Pd", "4i", 0.4934, 0, 0.7618], ["As", "4i", 0.1168, 0, 0.3539], ["As", "4i", 0.3335, 0, 0.9661]], "relaxed_in": "r²SCAN", "starting_structure": "a calculated one from the Alexandria database"}, "ground_state": {"method": "r²SCAN", "program": "our DFT code", "energy_above_hull_meV_per_atom": 43, "magnetic_order": "none"}, "run_times": {"this_property": ["Our DFT code, r²SCAN single point with Bader charges (14 atoms, 441 k-points): 21 s on 16 vCPUs (AMD EPYC)."]}}